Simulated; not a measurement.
{"formula": "CuCl", "space_group": "F-43m", "property": "a first look at the mean thermal expansion and, from orthorhombic up, each axis's", "method": {"name": "quasi-harmonic phonons in a learned potential, starting from the crystal as relaxed in r²SCAN", "program": "the learned potential PET-OMAD", "settings": {"potential": "PET-OMAD"}, "run_in": "PET-OMAD", "in_general": "The potential, not DFT, relaxes the crystal, whose phonons are calculated with it pulled and pushed. Grüneisen's relation gives the expansion, at the volume of 0 K. A potential's phonons can change erratically with strain. Which axis expands most is often wrong. The potential gives the forces and stresses. Our own scripts relax the crystal and take its compliance and force constants by finite differences, phonopy interpolates those, and the scripts sum over the modes."}, "structure": {"cell": {"a": 5.357}, "sites": [["Cu", "4a", 0, 0, 0], ["Cl", "4c", 0.25, 0.25, 0.25]], "relaxed_in": "r²SCAN", "starting_structure": "a measured one from the Crystallography Open Database"}, "values": {"mean_linear_thermal_expansion_at_300_K_by_a_learned_potential_in_10⁻⁶/K": null, "mean_linear_thermal_expansion_from_300_to_1000_K_by_a_learned_potential_in_10⁻⁶/K": null, "mean_Grüneisen_parameter_at_300_K_by_a_learned_potential": null, "thermal_pressure_coefficient_at_300_K_by_a_learned_potential_in_MPa/K": null, "Reuss_bulk_modulus_at_300_K_by_a_learned_potential_in_GPa": null, "heat_capacity_at_constant_pressure_at_300_K_by_a_learned_potential_in_J/(K·mol_of_atoms)": null, "thermal_expansion_along_a_at_300_K_by_a_learned_potential_in_10⁻⁶/K": null, "thermal_expansion_along_b_at_300_K_by_a_learned_potential_in_10⁻⁶/K": null, "thermal_expansion_along_c_at_300_K_by_a_learned_potential_in_10⁻⁶/K": null}, "notes_on_the_results": {"notes": ["Thermal expansion, quasi-harmonic to first order, in the learned potential PET-OMAD, which learned PBEsol. The potential itself relaxed the crystal, to 18.46 Å³ per atom, and every value here is for that structure, which DFT didn't relax. The expansion isn't settled, since some modes change so steeply with strain that the approximation fails by 300 K, as it does near a soft mode or in a very anharmonic crystal. Taken at face value it gives a mean linear coefficient of 5.2 × 10⁻⁶/K. The numbers that follow may be far off, and aren't counted as results. The phonons are on a dense mesh, with the crystal pulled and pushed a little. It leaves out electrons, spins, defects, melting and other changes of phase, and any anharmonicity beyond the modes' shift with strain.", "At 300 K the mean linear coefficient is 5.2 × 10⁻⁶/K. The mean coefficient is −2.2 at 100 K, 3.6 at 200 K, 5.8 at 400 K, 6.1 at 500 K, 6.4 at 700 K, 6.5 at 1000 K and 6.6 at 1300 K, and averages 6.2 from 300 to 1000 K. The modes and the stiffness are kept as at 0 K, so a real crystal's coefficient usually rises further when hot.", "At 300 K the coefficient is the mean Grüneisen parameter, 0.45, times the heat capacity, 2.11 J/(K cm³), over three times the bulk modulus, 60.8 GPa by Reuss's bound, all at the volume that zero-point motion gives at 0 K. The first two multiply to the thermal pressure coefficient, by which the pressure rises at fixed volume: 0.95 MPa/K.", "The lowest third of the modes, at 35 cm⁻¹ on average and with 81% of their kinetic energy on Cu, have a Grüneisen parameter of −3.25, and add −13.2 × 10⁻⁶/K to the mean coefficient. For the middle third (154 cm⁻¹, 58% on Cu) those are 2.59 and 10.0, and for the highest (236 cm⁻¹, 89% on Cl) 2.29 and 8.4.", "Modes with a negative Grüneisen parameter, which stiffen as the crystal swells, take 13.2 × 10⁻⁶/K from the mean coefficient, which is 72% of what the rest adds. They lie at 34 cm⁻¹ on average, with 80% of their kinetic energy on Cu.", "Zero-point motion changes the static crystal's volume by +0.73%, and warming to 300 K by a further −0.01%. That takes the bulk modulus from the static crystal's 62.9 GPa to 60.8. The heat capacity at 300 K is 23.7 J/(K·mol of atoms) at constant volume, and 23.7 at constant pressure."]}, "run_times": {"this_calculation": ["The learned potential PET-OMAD, relaxation (2 atoms): 8 s on 4 vCPUs (AMD EPYC).", "The learned potential PET-OMAD, relaxation, and quasi-harmonic phonons in supercells (2-atom unit cell): 22 s on 4 vCPUs (AMD EPYC).", "Together these used 2.0 vCPU-minutes."]}}